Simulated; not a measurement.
{"material": "amorphous SiO₂/largely crystalline HfO₂ with an oxide layer of 75% Sc and 25% Gd", "family": "dipole layers between amorphous silica and largely crystalline hafnia", "design": {"dopant": "Sc", "codopant": "Gd", "share": 25}, "added_cations_1e14_per_cm2": {"Gd": 1.81, "Sc": 5.44}, "method": "Learned potentials made this structure. NEP89 quenched the two films, and PET-MAD relaxed them, and then, with every mass set to 25 u, melted the middle of the stack at 5000 K, held it at 3200 K for 4.5 ps, cooled it to 1400 K in 9 ps and then to 100 K, and relaxed it. r²SCAN in VASP at 420 eV (PAW, Γ point, dipole correction) then relaxed it for up to 12 steps, towards 0.12 eV/Å. Atoms tagged 0 stayed where the potentials put them, and those tagged 2 moved as one body. A threshold shift is the vacuum step of a blank, which is the same stack with a layer of HfO₂, less this stack's. The learned potential is poor for open 4f shells, so it melted Y in place of Gd, and only the DFT relaxation tells the two apart. There Gd is trivalent, with its 4f electrons held in the core, so their levels are left out of the gap. Our DFT code has no PAW file of Eu, Gd or Yb with 4f in the core, so VASP calculated these cells. The undoped ones are our DFT code's.", "check_against_measurements": "This method missed its check: for six elements, differences between mean shifts were 0.32 V off, where 0.25 was allowed and predicting no change gives 0.44. That supports a large change's direction, and not its size. The other quantities are unchecked. Measured with Gd alone, in other stacks: about −0.35 V from a cap of unknown dose, though +0.11 V without the gate's silicon overlayer (Caraveo-Frescas et al., Applied Physics Letters, 2012). Measured with Sc alone, in other stacks: −0.05 V for a whole film of its oxide, with fixed charge taken out (Adachi et al., ECS Transactions 11(4), 157, 2007).", "limits": "There is no silicon channel, gate metal or fixed charge, and the layer was put at the interface by hand. The potentials have no explicit long-range electrostatics. PET-MAD's energies favour large dipoles more than r²SCAN's do, so it probably exaggerates differences between layers. The slab's free faces can set its gap. The melt's height is fixed by an assumed volume for each oxide, which the added thickness mostly repeats.", "note": "This is one small glass. Its step scatters from glass to glass by 0.6 to 1.2 V, depending on the layer, so only the mean of many is a prediction. A state's shares are of its weight inside VASP's PAW spheres, and another division would give other shares.", "zero_of_the_shifts": "The blank only adds HfO₂ to HfO₂, which should shift nothing, yet its vacuum step lies 0.26 ± 0.05 V from that of the stack with no layer, for an unknown cause. So the zero of these shifts is unsure by about that much, and those from the blank were mostly more negative than the measured ones.", "threshold_shift_of_all_cells_V": {"mean": -0.302, "standard_error": 0.073, "cells": 128, "mean_from_the_stack_with_no_layer": -0.037}, "r2SCAN": {"vacuum_step_hafnia_less_silica_eV": -2.023, "slab_gap_eV": 3.879, "highest_filled_state_shares": {"O": 0.96, "Si": 0.0, "Hf": 0.0, "Sc": 0.01, "Gd": 0.02}, "lowest_empty_state_shares": {"O": 0.08, "Si": 0.0, "Hf": 0.08, "Sc": 0.82, "Gd": 0.01}, "threshold_shift_V": 0.127, "largest_force_left_eV_per_angstrom": 0.1, "dopants": {"Gd": {"effective_coordination_number": 4.75, "oxygen_bond_angstrom": 2.27, "share_of_its_oxygens_on_Si": 0.5, "share_of_its_oxygens_on_Hf": 0.6}, "Sc": {"effective_coordination_number": 4.92, "oxygen_bond_angstrom": 2.084, "share_of_its_oxygens_on_Si": 0.64, "share_of_its_oxygens_on_Hf": 0.46}}, "Si_O_Si_bridges": 39, "oxygens_on_one_Si": 18, "O_O_bonds": 0}, "structure_from_the_learned_potentials": {"cell_angstrom": [10.5, 10.5, 29.0], "elements": "O O O O Si Si O Si Si Si Si O O Si O O O O Si O O O Si O O O Si Si O Si Si Si Si O O O O Si O O O Si O Si O O O O Si O O O O O O Si Si O Si O O O O O Si O O O O Si O O Hf O O O O O O O O O O O O O O Hf O Hf O Hf O O Hf O O O O O Hf Hf O Hf O O O O O Hf O Hf Hf Hf O Hf O Hf O Hf O O O O O O Hf Hf Hf O Hf O O O Hf Hf Hf O O O O Hf Hf O O O Sc O Sc Sc O Gd O Sc O O O O O O Gd Sc Sc O", "tags": "11100110101111110100100100100100010101110111101110000011010011101010010111211112112221122211221212112121222222211222121212121112221211212112111211111111111111111111", "positions_angstrom": [[2.146, 3.492, 10.818], [1.372, 2.543, 16.317], [4.825, 3.874, 14.804], [1.158, 9.436, 7.394], [10.282, 9.322, 8.201], [8.094, 2.59, 11.74], [4.192, 2.247, 12.353], [3.871, 9.848, 6.709], [0.297, 1.781, 12.974], [7.702, 5.45, 6.66], [3.902, 0.18, 9.591], [4.691, 7.252, 11.136], [1.181, 5.843, 11.197], [0.568, 6.777, 12.399], [4.117, 6.252, 14.931], [9.705, 2.514, 12.037], [6.388, 6.367, 6.461], [0.755, 0.359, 12.212], [8.786, 3.986, 9.053], [4.925, 8.612, 6.539], [10.304, 4.36, 9.51], [4.45, 1.598, 9.03], [5.206, 7.167, 7.222], [9.059, 9.492, 11.93], [5.641, 7.363, 8.787], [8.546, 9.056, 5.621], [4.687, 5.191, 13.812], [4.771, 2.083, 7.517], [7.656, 3.997, 5.926], [1.299, 4.693, 10.085], [1.164, 9.407, 5.783], [3.706, 4.853, 8.117], [9.131, 0.048, 6.024], [4.767, 5.019, 9.394], [3.899, 6.18, 7.181], [7.979, 3.433, 10.367], [9.299, 10.493, 7.653], [7.644, 10.162, 12.275], [4.122, 9.32, 12.707], [7.311, 3.137, 13.062], [9.624, 7.906, 7.74], [0.085, 9.59, 11.377], [6.176, 5.742, 13.487], [8.034, 9.312, 14.974], [5.109, 9.829, 10.263], [0.422, 7.996, 5.374], [2.802, 0.377, 10.718], [6.935, 6.079, 10.748], [5.539, 6.332, 10.028], [3.931, 3.467, 7.285], [6.352, 2.299, 7.385], [4.395, 0.877, 6.474], [0.125, 0.099, 5.317], [2.744, 9.601, 5.524], [9.508, 9.497, 15.517], [2.972, 3.314, 12.195], [9.46, 7.758, 6.104], [0.866, 8.296, 11.834], [7.792, 2.586, 6.731], [8.871, 6.288, 5.884], [7.456, 1.07, 11.515], [6.651, 8.88, 11.938], [9.478, 6.448, 12.512], [8.246, 1.367, 5.741], [5.023, 8.799, 11.498], [8.867, 2.793, 7.942], [1.792, 2.503, 13.102], [2.251, 5.004, 8.816], [7.91, 5.144, 8.266], [0.678, 4.026, 16.246], [3.472, 9.816, 8.296], [0.009, 9.624, 9.768], [1.701, 2.216, 18.399], [5.553, 5.792, 19.746], [1.41, 9.307, 23.68], [5.55, 2.258, 19.493], [5.734, 9.312, 19.753], [6.825, 2.455, 15.85], [5.483, 4.172, 17.78], [6.653, 5.809, 23.683], [3.192, 9.225, 19.942], [2.961, 3.962, 18.16], [1.725, 7.557, 21.863], [9.468, 9.312, 23.631], [9.465, 5.816, 23.638], [8.087, 4.0, 18.005], [1.808, 5.244, 16.226], [5.506, 0.559, 23.252], [4.255, 4.066, 21.67], [8.097, 5.812, 22.161], [5.783, 7.6, 17.88], [4.379, 7.546, 19.459], [4.255, 0.559, 21.665], [6.981, 4.061, 21.867], [6.958, 5.833, 18.263], [6.98, 0.56, 21.867], [4.269, 8.617, 15.81], [4.211, 5.819, 23.628], [0.671, 7.502, 18.168], [9.893, 4.275, 15.373], [5.509, 4.061, 23.255], [4.364, 0.444, 19.51], [6.979, 7.561, 21.87], [4.431, 3.99, 19.59], [1.728, 0.559, 21.863], [9.507, 0.561, 21.677], [9.467, 2.31, 23.632], [6.654, 9.311, 23.683], [1.726, 4.063, 21.858], [2.843, 9.308, 22.147], [4.212, 9.312, 23.62], [9.479, 0.778, 19.534], [3.886, 10.45, 16.23], [0.263, 0.559, 23.258], [9.506, 4.063, 21.678], [5.505, 7.56, 23.256], [0.343, 4.152, 17.909], [0.263, 4.06, 23.259], [3.387, 6.702, 17.676], [0.26, 7.558, 23.262], [3.028, 5.862, 20.04], [1.409, 5.806, 23.681], [8.034, 0.672, 18.086], [1.41, 2.313, 23.674], [8.263, 2.364, 20.012], [3.065, 2.25, 20.042], [6.832, 2.325, 17.878], [2.846, 5.811, 22.15], [8.095, 9.311, 22.159], [4.212, 2.312, 23.619], [9.523, 4.048, 19.569], [6.654, 2.31, 23.679], [8.719, 9.337, 19.871], [3.025, 0.76, 17.946], [8.097, 2.31, 22.158], [9.679, 7.41, 19.513], [2.844, 2.312, 22.145], [5.471, 0.35, 17.676], [0.292, 0.668, 18.017], [9.508, 7.558, 21.677], [0.278, 5.682, 19.932], [1.692, 5.799, 18.46], [7.072, 9.285, 18.248], [4.255, 7.559, 21.667], [8.262, 7.506, 18.112], [8.293, 5.778, 19.969], [5.691, 2.149, 14.094], [10.225, 1.46, 14.401], [7.595, 6.875, 12.404], [3.073, 0.475, 12.649], [4.267, 0.915, 14.596], [7.809, 4.293, 15.022], [6.948, 9.286, 16.184], [3.986, 4.859, 16.548], [1.995, 9.871, 15.632], [7.513, 10.482, 13.874], [7.598, 7.895, 14.284], [3.585, 4.753, 12.693], [1.348, 6.757, 13.795], [6.814, 5.813, 16.219], [2.283, 7.547, 15.501], [0.329, 0.402, 15.952], [5.943, 7.498, 15.578], [0.293, 2.408, 19.847]]}, "structure_after_r2SCAN": {"cell_angstrom": [10.5, 10.5, 29.0], "elements": "O O O O Si Si O Si Si Si Si O O Si O O O O Si O O O Si O O O Si Si O Si Si Si Si O O O O Si O O O Si O Si O O O O Si O O O O O O Si Si O Si O O O O O Si O O O O Si O O Hf O O O O O O O O O O O O O O Hf O Hf O Hf O O Hf O O O O O Hf Hf O Hf O O O O O Hf O Hf Hf Hf O Hf O Hf O Hf O O O O O O Hf Hf Hf O Hf O O O Hf Hf Hf O O O O Hf Hf O O O Sc O Sc Sc O Gd O Sc O O O O O O Gd Sc Sc O", "tags": "11100110101111110100100100100100010101110111101110000011010011101010010111211112112221122211221212112121222222211222121212121112221211212112111211111111111111111111", "positions_angstrom": [[2.12, 3.328, 10.724], [1.194, 2.196, 16.273], [4.758, 3.614, 14.739], [1.158, 9.436, 7.394], [10.282, 9.322, 8.201], [8.043, 2.444, 11.666], [4.117, 2.052, 12.33], [3.871, 9.848, 6.709], [0.222, 1.618, 12.919], [7.702, 5.45, 6.66], [3.9, 0.176, 9.586], [4.657, 7.17, 11.09], [1.188, 5.67, 11.24], [0.508, 6.607, 12.386], [3.96, 5.961, 14.926], [9.655, 2.342, 11.957], [6.388, 6.367, 6.461], [0.735, 0.189, 12.211], [8.786, 3.986, 9.053], [4.925, 8.612, 6.539], [10.302, 4.329, 9.494], [4.45, 1.598, 9.03], [5.206, 7.167, 7.222], [9.046, 9.369, 12.006], [5.641, 7.363, 8.787], [8.546, 9.056, 5.621], [4.587, 4.953, 13.777], [4.771, 2.083, 7.517], [7.656, 3.997, 5.926], [1.306, 4.594, 10.059], [1.164, 9.407, 5.783], [3.706, 4.853, 8.117], [9.131, 0.048, 6.024], [4.78, 4.975, 9.365], [3.899, 6.18, 7.181], [7.965, 3.371, 10.346], [9.299, 10.493, 7.653], [7.596, 10.015, 12.209], [4.159, 9.217, 12.68], [7.222, 2.912, 13.0], [9.624, 7.906, 7.74], [0.044, 9.433, 11.384], [6.053, 5.547, 13.466], [7.79, 9.124, 14.92], [5.099, 9.808, 10.257], [0.422, 7.996, 5.374], [2.766, 0.304, 10.693], [6.914, 5.969, 10.705], [5.534, 6.283, 9.989], [3.931, 3.467, 7.285], [6.352, 2.299, 7.385], [4.395, 0.877, 6.474], [0.125, 0.099, 5.317], [2.744, 9.601, 5.524], [9.271, 9.309, 15.439], [2.9, 3.123, 12.124], [9.46, 7.758, 6.104], [0.815, 8.121, 11.806], [7.792, 2.586, 6.731], [8.871, 6.288, 5.884], [7.447, 0.909, 11.414], [6.656, 8.723, 11.814], [9.419, 6.291, 12.464], [8.246, 1.367, 5.741], [5.019, 8.712, 11.435], [8.867, 2.793, 7.942], [1.7, 2.365, 13.042], [2.251, 5.004, 8.816], [7.91, 5.144, 8.266], [0.5, 3.68, 16.189], [3.472, 9.816, 8.296], [-0.039, 9.553, 9.786], [1.472, 1.865, 18.363], [5.309, 5.439, 19.672], [1.164, 8.939, 23.59], [5.305, 1.918, 19.446], [5.496, 8.983, 19.674], [6.642, 2.09, 15.822], [5.268, 3.824, 17.719], [6.407, 5.441, 23.593], [2.962, 8.867, 19.869], [2.741, 3.604, 18.112], [1.479, 7.189, 21.773], [9.222, 8.944, 23.54], [9.219, 5.448, 23.547], [7.86, 3.652, 17.933], [1.632, 4.885, 16.189], [5.26, 0.191, 23.161], [4.009, 3.698, 21.58], [7.851, 5.444, 22.071], [5.568, 7.264, 17.836], [4.152, 7.193, 19.383], [4.009, 0.191, 21.575], [6.735, 3.693, 21.777], [6.725, 5.492, 18.202], [6.734, 0.192, 21.777], [4.074, 8.354, 15.808], [3.965, 5.451, 23.538], [0.445, 7.119, 18.083], [9.74, 3.973, 15.299], [5.263, 3.693, 23.164], [4.132, 0.099, 19.444], [6.733, 7.193, 21.779], [4.206, 3.641, 19.52], [1.482, 0.191, 21.773], [9.261, 0.192, 21.587], [9.221, 1.942, 23.542], [6.408, 8.943, 23.593], [1.48, 3.695, 21.767], [2.597, 8.94, 22.057], [3.966, 8.944, 23.53], [9.249, 0.423, 19.454], [3.686, 10.187, 16.179], [0.017, 0.191, 23.168], [9.26, 3.695, 21.588], [5.259, 7.192, 23.165], [0.129, 3.784, 17.845], [0.017, 3.692, 23.168], [3.164, 6.362, 17.647], [0.014, 7.19, 23.171], [2.787, 5.496, 19.976], [1.163, 5.437, 23.591], [7.806, 0.318, 18.043], [1.164, 1.944, 23.584], [8.027, 2.007, 19.932], [2.818, 1.889, 19.976], [6.596, 1.958, 17.839], [2.6, 5.442, 22.06], [7.849, 8.943, 22.069], [3.966, 1.943, 23.529], [9.285, 3.689, 19.485], [6.408, 1.942, 23.588], [8.49, 8.973, 19.791], [2.796, 0.418, 17.897], [7.851, 1.942, 22.067], [9.445, 7.045, 19.426], [2.598, 1.944, 22.055], [5.252, 0.061, 17.635], [0.077, 0.337, 17.961], [9.262, 7.189, 21.587], [0.035, 5.316, 19.847], [1.468, 5.424, 18.41], [6.852, 8.938, 18.195], [4.009, 7.191, 21.577], [8.034, 7.158, 18.043], [8.06, 5.425, 19.888], [5.581, 1.837, 14.003], [10.096, 1.263, 14.315], [7.524, 6.69, 12.397], [2.974, 0.284, 12.637], [4.083, 0.716, 14.594], [7.626, 3.97, 15.03], [6.729, 9.028, 16.15], [3.784, 4.516, 16.47], [1.815, 9.621, 15.573], [7.287, 10.308, 13.809], [7.384, 7.709, 14.227], [3.503, 4.554, 12.64], [1.231, 6.57, 13.807], [6.623, 5.533, 16.184], [2.059, 7.292, 15.599], [0.146, 0.157, 15.868], [5.74, 7.208, 15.51], [0.047, 2.064, 19.783]]}, "run_times": ["melt and quench of 2 cells with the learned potential PET-MAD, 64 runs (164 atoms): 2,049 to 6,253 s each on 4 vCPUs (AMD EPYC, Intel Xeon).", "r²SCAN relaxation in VASP, 128 runs (164 atoms): 1,185 to 4,456 s each on 16 vCPUs (AMD EPYC, Intel Xeon).", "HSE06 single point in VASP, 4 runs (164 atoms): 1,251 to 1,996 s each on 16 vCPUs (AMD EPYC, Intel Xeon)."]}